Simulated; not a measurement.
{"formula": "K2TaI2Br4", "space_group": "P-1", "property": "altermagnetism and spin splitting", "method": {"name": "r²SCAN+rVV10", "program": "dft", "known_error": "Its classing of a given order agreed with a second analysis for all 137 antiferromagnets in our tests, so it is as sure as the calculated order and structure."}, "notes": ["These values belong to the calculated collinear order, which may well not be the real one, and another order would have others.", "In the calculated order, spins are opposed in half of the Ta–Ta pairs at 7.40 Å and in all at 7.54 Å. The real crystal's pattern can be another.", "The values leave out spin–orbit coupling.", "The remaining notes are on the crystal's structure and ground state.", "Without a U, the gap in r²SCAN+rVV10 of a compound with moments on an open d shell can be several times too narrow.", "The magnetic orders were compared without spin–orbit coupling, which is strong on Ta, and can change which is lowest.", "r²SCAN+rVV10 can choose the wrong magnetic order, or give one to a crystal that really has none."], "structure": {"cell": {"a": 7.394, "b": 7.4, "c": 7.544, "alpha": 117.59, "beta": 117.07, "gamma": 93.32}, "sites": [["K", "2i", 0.2538, 0.7029, 0.496], ["Ta", "1a", 0, 0, 0], ["I", "2i", 0.2349, 0.1773, 0.4929], ["Br", "2i", 0.2079, 0.7311, 0.9441], ["Br", "2i", 0.2866, 0.2719, 0.0644]], "relaxed_in": "r²SCAN+rVV10", "starting_structure": "a calculated one from the Alexandria database"}, "values": {"is_altermagnet": false, "largest_spin_moment_within_a_sphere_μB": 0.6}, "ground_state": {"method": "r²SCAN+rVV10", "program": "dft", "energy_above_hull_meV_per_atom": 24, "magnetic_order": "antiferromagnetic", "kind_of_order_is_decided_in_this_method": false}, "notes_on_the_results": {"notes": ["It isn't an altermagnet, since a translation takes one spin's atoms to the other's, which makes the two spins' bands the same at every k-point. None of the orders that were searched is one.", "The remaining notes are on the crystal's structure and ground state.", "The crystal's relaxation began in space group C2/m with 9 atoms in the primitive cell, and didn't keep that symmetry."]}}